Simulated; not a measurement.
{"formula": "La3CuSnSe7", "space_group": "P6_3", "property": "band gap", "method": {"name": "HSE06, without phonons or spin–orbit coupling, but for the values that name the coupling", "program": "dft", "known_error": "In our tests on 80 compounds of Cu or Ag, HSE06 missed the measured gap by 0.35 eV on average, and was usually too narrow."}, "notes": ["HSE06's band edges were sought on its k-mesh, at points where the ground state's bands lie at or near their edges, and where its own levels pointed to a narrower gap. So a place that symmetry doesn't fix is usually taken from those bands, and is only rough.", "The change that spin–orbit coupling makes to the gap is from HSE06 made self-consistent with it.", "Coordinates of k are in the reciprocal axes of the conventional cell."], "structure": {"cell": {"a": 10.719, "c": 6.313}, "sites": [["La", "6c", 0.1372, 0.3561, 0], ["Cu", "2a", 0, 0, 0.4624], ["Sn", "2b", "1/3", "2/3", 0.5804], ["Se", "2b", "1/3", "2/3", 0.1864], ["Se", "6c", 0.0858, 0.5701, 0.7451], ["Se", "6c", 0.099, 0.2532, 0.4751]], "relaxed_in": "r²SCAN+rVV10", "starting_structure": "a calculated one from the Materials Project"}, "values": {"band_gap_eV": 2.18, "gap_type": "indirect", "valence_top_at": "near k = (0, 0, 0.14)", "conduction_bottom_at": "near k = (0, 0, 0.33)", "least_direct_gap_eV": 2.23, "least_direct_gap_at": "near k = (0, 0, 0.31)", "band_gap_with_spin_orbit_eV": 2.06, "least_direct_gap_with_spin_orbit_eV": 2.13}, "ground_state": {"method": "r²SCAN+rVV10", "program": "dft", "energy_above_hull_meV_per_atom": 0, "band_gap_eV": 1.58, "band_gap_with_spin_orbit_eV": 1.5, "magnetic_order": "none"}, "notes_on_the_results": {"notes": ["At their nearest, the two edges' k-points lie 0.19 Å⁻¹ apart."]}, "run_times": {"this_property": ["HSE06 single point with band energies (24 atoms, 36 k-points, bands at 3 k-points): 5.3 min on 32 vCPUs (AMD EPYC).", "HSE06 single point with band energies (24 atoms, 12 k-points, bands at 2 k-points): 6.3 min on 16 vCPUs (AMD EPYC).", "HSE06+SOC single point with band energies (24 atoms, 12 k-points, bands at 2 k-points): 56 min on 8 vCPUs (AMD EPYC).", "Together these used 12 vCPU-hours."]}}